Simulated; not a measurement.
{"formula": "MnNiGe", "space_group": "P6_3/mmc", "property": "optical response and colour of a metal", "method": {"name": "r²SCAN", "program": "dft", "known_error": "In our tests on 21 metals, its reflectance near 633 nm missed the measured one by 4 percentage points in the median, but by 19 to 28 in copper, TiN and AuAl₂, and in an earlier test by 38 in VN."}, "notes": ["The spectrum is that of independent particles, without local fields or spin–orbit coupling. The free electrons' damping isn't calculated, but taken as 0.1 eV. The transitions between bands are smeared by 0.1 eV, and their lifetimes, which would smooth peaks and dips, are left out.", "A reflectance is a flat surface's at normal incidence, and the colour is that of its mirror reflection in daylight. They and ε are means over polarisations. The film is free-standing and has that mean ε, and the sunlight is AM1.5G. The sphere is far smaller than the wavelength, and a value for a range is a mean over photon energy.", "These are the figures of the magnetic order that is given, and can change much with that order. The plasma energy and colour can be far off if the moments are false. Its magnetic order, with its orbitals, has less symmetry than the structure, and so adds to any difference between polarisations. Domains, or warmth, would average that part out.", "The lowest plasmon is taken as the first energy at which ε₁ rises through zero with an ε₂ under 2, or under 5 if that zero is sharp. The strongest peak of energy loss can lie far higher. Over 8 eV ε₁ often grazes zero, so the plasmon can be many eV wide, and another zero could have counted. Its energy hasn't been tested against measurement.", "The remaining notes are on the crystal's structure and ground state.", "A non-collinear magnetic order, of which none was calculated, may be lower.", "r²SCAN can give a metal moments that are too large, or that the real one lacks, and can choose the wrong order.", "r²SCAN's large moments on Mn made several metals' volumes over 5% too large in our tests."], "caution": "The crystal's structure or ground state is in some doubt; see the notes after the results.", "values": {"unscreened_plasma_energy_of_free_electrons_eV": 3.4, "polarisation_of_plasmon_and_onset": "along c", "lowest_plasmon_eV": 17.76, "interband_onset_eV": null, "reflectance_percent": {"450 nm": 50, "550 nm": 54, "633 nm": 56, "650 nm": 55}, "permittivity_at_633_nm": {"ε1": 4.8, "ε2": 27}, "interband_ε2": {"0.5 eV": 33, "0.75 eV": 33, "1 eV": 30, "1.25 eV": 23, "1.5 eV": 22, "2 eV": 26, "3 eV": 15, "5 eV": 11}, "colour_CIELAB": {"L*": 78, "a*": 0, "b*": 4, "C*": 4}, "sunlight_absorbed_by_an_opaque_piece_percent": 46, "daylight_through_a_10_nm_film_percent": 21, "width_of_hyperbolic_range_eV": null, "absorption_of_a_small_sphere_in_water_um2_per_um3": {"400 to 700 nm": 13, "700 to 1350 nm": 4.8}, "mean_interband_ε2_from_800_to_2500_nm": 28}, "structure": {"cell": {"a": 4.066, "c": 5.476}, "sites": [["Mn", "2a", 0, 0, 0], ["Ni", "2c", "1/3", "2/3", 0.25], ["Ge", "2d", "1/3", "2/3", 0.75]], "relaxed_in": "r²SCAN", "starting_structure": "a calculated one from the Materials Project"}, "ground_state": {"method": "r²SCAN", "program": "dft", "energy_above_hull_meV_per_atom": 39, "magnetic_order": "antiferromagnetic"}, "notes_on_the_results": {"notes": ["The free electrons' plasma energy is 3.40 eV (2.9 across c and 4.2 along c). The plasmon is given for light polarised along c, where the crystal conducts best. That polarisation's ε₁ first rises through zero at 1.26 eV, but with an ε₂ of 17 that is too damped to count as a plasmon. The lowest zero that is sharp, or has little loss, is the plasmon at 17.76 eV.", "For light polarised along c, the ε₂ of the transitions between bands is already over 1 at 0.3 eV, the lowest energy that is looked at, so no onset is given. A clear window, in which it stays under 1 just above the plasmon, is looked for only where the plasmon lies under 5 eV.", "At 633 nm, depending on the polarisation, it reflects 53% across c and 61% along c, a contrast of 9 points by the unrounded values.", "The absorption of a small sphere of it in water has no strong, clear peak between 0.5 and 5 eV, but rises to 45 μm² per μm³ by 5 eV. The sphere's plasmon needs ε₁ near −3.5 and a small ε₂.", "From 1.99 eV to 3.77 eV, ε₁ is negative for one polarisation and positive for another, and that is the widest of several such stretches. But to count as hyperbolic it has to be larger in size than ε₂ in both, and no such range is 0.05 eV wide. Within that stretch it comes nearest at 3.52 eV, where ε is 1.9 + 12i across c and −1.8 + 9.1i along c.", "The order of its spins splits polarisations that the structure makes alike, so its contrast between polarisations and any hyperbolic range may owe something to that order, and aren't given as values.", "The remaining notes are on the crystal's structure and ground state.", "The crystal lies 39 meV per atom above another structure of this formula, one from our own calculations in space group P-62m.", "In its magnetic order, a distortion strains the crystal by up to 0.6% and shifts atoms by up to 0.02 Å, which is averaged out in the structure that is given."]}, "run_times": {"this_property": ["r²SCAN single point with independent-particle optics (12 atoms, 720 k-points, 90 empty bands, spin-polarised): 35 min on 16 vCPUs (AMD EPYC)."]}}